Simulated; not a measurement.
{"formula": "C22H20CdN6O10", "space_group": "P-1", "property": "spin–orbit splittings at the band edges", "method": {"name": "r²SCAN with spin–orbit coupling", "program": "dft", "known_error": "In our tests on 11 semiconductors with no atom heavier than tellurium, r²SCAN's split-off energies were typically 5% under the measured ones (in Carrier and Wei, arXiv:cond-mat/0403409), while its gaps are usually too narrow, and its spin splittings have had only one test against measurement (Sakano et al., arXiv:1205.3005)."}, "notes": ["The bands, and so the gap, were made self-consistent with spin–orbit coupling, with no atom moved.", "The crystal has an inversion, which with time reversal keeps every level twofold, so no band's spins are split.", "Coordinates of k are in the reciprocal axes of the conventional cell.", "The remaining notes are on the crystal's structure and ground state.", "In a crystal of molecules, the gap in r²SCAN+rVV10 was typically 35 to 45% narrower than by G₀W₀ in our tests."], "structure": {"cell": {"a": 4.775, "b": 7.007, "c": 17.222, "alpha": 94.46, "beta": 90.73, "gamma": 104.43}, "sites": [["Cd", "1a", 0, 0, 0], ["C", "2i", 0.0174, 0.6616, 0.6048], ["C", "2i", 0.036, 0.6135, 0.9017], ["C", "2i", 0.0692, 0.968, 0.6692], ["C", "2i", 0.1202, 0.9829, 0.3823], ["C", "2i", 0.1734, 0.3013, 0.4497], ["C", "2i", 0.1686, 0.3035, 0.1419], ["C", "2i", 0.2488, 0.1201, 0.444], ["C", "2i", 0.3371, 0.3749, 0.2093], ["C", "2i", 0.3833, 0.5557, 0.2622], ["C", "2i", 0.4037, 0.0879, 0.1668], ["C", "2i", 0.4496, 0.0817, 0.5012], ["O", "2i", 0.0771, 0.4494, 0.8753], ["O", "2i", 0.1595, 0.7124, 0.9623], ["O", "2i", 0.2365, 0.6845, 0.2453], ["O", "2i", 0.3724, 0.2211, 0.9404], ["O", "2i", 0.4508, 0.4163, 0.6812], ["N", "2i", 0.1375, 0.7935, 0.6637], ["N", "2i", 0.214, 0.1237, 0.1168], ["N", "2i", 0.4819, 0.2354, 0.2232], ["H", "2i", 0.0773, 0.5218, 0.6032], ["H", "2i", 0.1048, 0.634, 0.1965], ["H", "2i", 0.1722, 0.0736, 0.7168], ["H", "2i", 0.166, 0.8394, 0.3732], ["H", "2i", 0.2656, 0.4126, 0.4965], ["H", "2i", 0.2889, 0.3257, 0.9224], ["H", "2i", 0.3684, 0.7603, 0.7289], ["H", "2i", 0.4884, 0.9587, 0.1618], ["H", "2i", 0.4845, 0.8043, 0.4509], ["H", "2i", 0.4622, 0.7195, 0.0239]], "relaxed_in": "r²SCAN+rVV10", "starting_structure": "a measured one from the Crystallography Open Database"}, "values": {"r²SCAN_gap_without_the_coupling_eV": 2.61, "r²SCAN_gap_with_the_coupling_eV": 2.61, "valence_top_at": "near k = (0.5, −0.5, 0.17)", "conduction_bottom_at": "zone-boundary point k = (0, 0.5, −0.5)", "valence_spin_splitting_meV": 0, "valence_spin_splitting_coefficient_α_eV_Å": 0, "conduction_spin_splitting_meV": 0, "conduction_spin_splitting_coefficient_α_eV_Å": 0}, "ground_state": {"method": "r²SCAN+rVV10", "program": "dft", "energy_above_hull_meV_per_atom": 179, "magnetic_order": "none"}, "notes_on_the_results": {"notes": ["Without the coupling, neither edge is a threefold level that lies clear of the other bands, so no split-off energy is given.", "The remaining notes are on the crystal's structure and ground state.", "Its volume ends 7% smaller than in the measured structure from which it began. The calculation leaves out thermal and zero-point expansion."]}, "run_times": {"this_property": ["r²SCAN single point, 2 runs (59 atoms): 4 s (18 k-points) and 11 s (80 k-points) on 16 vCPUs (AMD EPYC).", "r²SCAN single point with band energies, 3 runs (59 atoms, 18 k-points): from 6 s (bands at 15 k-points) to 13 s (bands at 80 k-points) on 16 vCPUs (AMD EPYC), summing to 27 s.", "r²SCAN+SOC single point with band energies (59 atoms, 18 k-points, with a search for the band edges over many further k-points): 42 s on 16 vCPUs (AMD EPYC).", "Together these used 22 vCPU-minutes."]}}